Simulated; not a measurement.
{"subject": "A step of wet etching: the Sn–O bond of Sn(OH)₃–OSn(OH)₃, attacked in water by water, with no further water molecules", "context": "The cluster is a free molecule that stands for one site of SnO₂, with no lattice to hold it. A metal starts with at most four neighbours here, fewer than it has in many solids, and so may react far more easily than its film. Its levels include its uptake of water, which is taken to be fast, so they aren't like for like with a nonmetal's. It can take up only the case's own few waters, which it shares with any second metal, so it may still have too few. The etchant is met in rinses and every aqueous bath. Clusters and etchants are crossed systematically, so this needn't be a workable etch, and one step's rate isn't a film's etch rate.", "cluster_smiles": "[OH][Sn]([OH])([OH])[O:2][Sn:1]([OH])([OH])[OH]", "etchant_smiles": "[OH2:3]", "numbered_atoms": "1 is the centre, 2 leaves it, and 3 or an atom like it attacks. Protons on N, O, S and halogens are free to move, so the names are of the starting forms.", "total_charge": 0, "method": {"search": "A learned potential (OrbMol-v2), with a correction for the solvent that we fitted to DFT, searched at random for the complexes, intermediates and saddles, with protons passing directly or by way of the other molecules. It kept only paths on which the named etchant breaks the named bond, though a water may bind the centre too, and which leave the cluster's other bonds whole. So an attack by another of the molecules, on another bond or on a capping group may be faster. It also left out structures with a further bridge to a metal, which can be much lower. Most of that search ran on a quicker network that we taught to copy the potential, which then refined the lowest. A second search tried more of the waters on each metal, and other ways of sharing them and their protons, at the minima and saddles of the likelier paths, and a third did so again at those that then seemed to decide the barrier. DFT converged those that seemed clearly lower, and ωB97M-V chose among them. B3LYP-D4 binds each of a metal's ligands about 10 kJ/mol more weakly than ωB97M-V. That, and its liking for H₃O⁺, were then allowed for in choosing those forms, the paths and the side wells. All structures are closed shells, so no path by way of radicals, or of the solid's own electrons and holes, was searched.", "structures_and_vibrations": "B3LYP-D4 in PySCF, in a C-PCM continuum of water with SMD's radii (but at least 2 Å for metals), then converged the lowest candidates, followed each saddle downhill to both its ends by relaxations in short steps, and gave the vibrations, by differences of its forces. Its basis is def2-SVP on H to F, and def2-TZVP on heavier atoms without the main groups' f functions, with diffuse functions on N, chalcogens and halogens. Every structure, vibration and energy here is from DFT or beyond. ", "energies": "Final energies are single points by PySCF, in the def2-TZVPD basis with density fitting, in SMD's continuum of water at 25 °C, with SMD18's radii for Br and I and at least 2 Å for each metal. Elements past Kr have def2's scalar-relativistic core potentials, and there is no other relativity, no spin–orbit coupling and no counterpoise correction. The second continuum is C-PCM, with 1.2 times the van der Waals radii (1.32 Å for H, and at least 2.4 Å for metals) and no surface tensions. The values in a vacuum are on the same structures. There most ions with two or more negative charges don't bind their last electrons, which only the basis holds in. CCSD(T) is a composite estimate of its basis limit in a vacuum, with ωB97M-V's solvation energy added: Hartree–Fock in quadruple zeta, MP2's correlation extrapolated from triple and quadruple zeta (both by PySCF), and Psi4's DLPNO-CCSD(T) less its local MP2 in triple zeta, with its normal cut-offs, but for a tight one on pairs and looser ones on triples. The bases are jun-cc-pV(n+d)Z for H, B to F and Al to Cl, cc-pwCVnZ for the d block, and aug-cc-pwCVnZ less its highest diffuse shell for the heavier p block, with core potentials from Cu on. The d block's outer cores and the heavier p block's d shells are correlated, and other cores are frozen. On 14 small reactions of ours, the local approximation was 0.014 eV (0.6% of their mean size) from canonical CCSD(T) on average, and at most 0.04 eV (3%), and bound every complex a little too weakly.", "charges_and_bond_orders": "Charges, Wiberg's bond orders (both in intrinsic atomic orbitals) and frontier levels are ωB97M-V's in SMD. Atoms are numbered by their lines in that point's own structure, and angles are in degrees.", "free_energies": "A free energy adds to each method's energy the zero-point and thermal terms of a rigid rotor and harmonic oscillator, with Grimme's free-rotor entropy for soft modes, at 1 mol/L. Each state is the lowest arrangement that was found for it, with no symmetry number or entropy of conformers, so values are for one bond. Changes of conformer and of hydrogen bonds, the moves of protons away from an intermediate's centre or within the reactants' and products' complexes, and a metal's uptake of water are all taken to be fast.", "barriers_and_rates": "The barrier is the largest rise in free energy along the path, from the separate reactants, their complex, or any intermediate that is reached before that rise's top. B3LYP-D4, with estimated thermal terms, judges which minima off the path are so reached. But where such a minimum seemed deep enough to raise the barrier, and its way in lay within about 30 kJ/mol of that top, ωB97M-V at 25 °C settles it for all methods. Every method's barrier is along the path that is lowest by ωB97M-V, which needn't be its own lowest. Rates are Eyring's, with no tunnelling or recrossing. The continuum is that of pure water at 25 °C at every temperature, which is a rough stand-in for a hot or concentrated bath, and its own entropy is counted in the energy. Bringing molecules together costs a gas's entropy here, so a barrier from the separate reactants probably grows too fast with temperature, by roughly 15 kJ/mol in 100 K, and these rates give no reliable activation energy."}, "known_errors": "These calculations missed their check against measurements, in every method. On 31 measured rates of molecules in water, ωB97M-V's barriers are 13 kJ/mol (17%) off on average, which is over a hundredfold in rate. It orders 49 of 53 clearly different pairs of molecules' rates rightly, but its differences are about as far off as the measured ones are large. Against 19 etch rates of Si, Ge and their compounds, each taken as one site's barrier, it's 27 kJ/mol (30%) off, and orders only 16 of 21 clear pairs rightly, so it doesn't predict selectivities. Its 22 activation energies are 30 kJ/mol (51%) too low on average. No molecule tested an oxidation, fluoride's attack on Si, or any bond of Si or Ge but Si–O, and nothing tested HfO₂, ZrO₂, a low-k film or any III–V compound but AlN. For metals, ωB97M-V's barriers are 15 kJ/mol (29%) too low on average for eight exchanges on dissolved Al and Ga. Against nine etch rates of metals' oxides they are 44 (54%) too low, and order only 8 of 14 clear pairs rightly. In our own tests, three new searches in place of the one, with an earlier and less thorough way of following them up, moved 102 barriers by 4 kJ/mol (6%) on average, 13 of them by over 10, and by at most 26. Converging and vibrating the structures again in a triple-zeta basis on every atom moved 21 smaller cases' barriers by 1.2 kJ/mol (1.4%) on average, and by at most 4. The forces leave out the grid's response. Adding it, on a finer grid, moved 34 structures' free energies by 0.3 kJ/mol on average (0.4% of a typical barrier), and by at most 3.", "separate_reactants": {"about": "The zero of every level is the cluster alone at 1 mol/L, and the etchant together with its waters at 55.3 mol/L, each in the continuum. Its metal has taken up no more water there, so the other levels include any that it then binds.", "cluster": {"centre": "Sn6", "centre's_charge": 2.04, "centre's_neighbours": [{"atoms": "Sn6–O5", "group": "O(Sn), which leaves", "length_ang": 1.967, "bond_order": 0.71, "charge": -1.03, "hydrogen_bonds_accepted": 0}, {"atoms": "Sn6–O7", "group": "OH", "length_ang": 1.975, "bond_order": 0.72, "charge": -0.91, "hydrogen_bonds_accepted": 0, "angle_from_the_leaving_atom": 105}, {"atoms": "Sn6–O8", "group": "OH", "length_ang": 1.995, "bond_order": 0.66, "charge": -0.9, "hydrogen_bonds_accepted": 1, "angle_from_the_leaving_atom": 103}, {"atoms": "Sn6–O9", "group": "OH", "length_ang": 1.979, "bond_order": 0.71, "charge": -0.91, "hydrogen_bonds_accepted": 0, "angle_from_the_leaving_atom": 114}], "highest_filled_eV": -11.376, "lowest_empty_eV": -0.592}, "etchant_with_its_waters": {"molecules": "H₂O", "highest_filled_eV": -11.678}}, "mechanism": "hydrolysis, in which the metal's uptake of water isn't counted as a step of its own", "lowest_path_found": [{"point": "the reactants' complex", "molecules": "Sn₂H₈O₈", "free_energy_at_25_C_kJ_per_mol": {"ωB97M-V": -13.5, "PBE0-D3(BJ)": -10.3, "r²SCAN-D4": -18.6, "LC-ωPBE-D3(BJ)": -10.9, "ωB97M-V in C-PCM": -18.3}, "energy_without_thermal_terms_by_ωB97M-V_kJ_per_mol": -48.6, "centre": "Sn6", "centre's_charge": 1.99, "centre's_neighbours": [{"atoms": "Sn6–O5", "group": "O(Sn), which leaves", "length_ang": 1.998, "bond_order": 0.63, "charge": -1.03, "hydrogen_bonds_accepted": 0}, {"atoms": "Sn6–O7", "group": "OH", "length_ang": 1.996, "bond_order": 0.66, "charge": -0.94, "hydrogen_bonds_accepted": 0, "angle_from_the_leaving_atom": 115}, {"atoms": "Sn6–O8", "group": "OH₂", "length_ang": 2.286, "bond_order": 0.29, "charge": -0.72, "hydrogen_bonds_accepted": 0, "angle_from_the_leaving_atom": 90}, {"atoms": "Sn6–O9", "group": "OH", "length_ang": 1.995, "bond_order": 0.67, "charge": -0.93, "hydrogen_bonds_accepted": 0, "angle_from_the_leaving_atom": 118}, {"atoms": "Sn6–O10", "group": "OH", "length_ang": 2.021, "bond_order": 0.62, "charge": -0.96, "hydrogen_bonds_accepted": 0, "angle_from_the_leaving_atom": 97}]}, {"point": "saddle 1", "what": "Between the two ends of its descents, Sn6–O5 breaks.", "unstable_mode_per_cm": "72i", "that_mode_mostly_changes": ["O5–Sn6"], "free_energy_at_25_C_kJ_per_mol": {"ωB97M-V": 22.9, "PBE0-D3(BJ)": 22.4, "r²SCAN-D4": 18.6, "LC-ωPBE-D3(BJ)": 26.4, "ωB97M-V in C-PCM": 21.1}, "energy_without_thermal_terms_by_ωB97M-V_kJ_per_mol": -18.4, "centre": "Sn6", "centre's_charge": 2.01, "centre's_neighbours": [{"atoms": "Sn6–O5", "group": "OH(Sn), which leaves", "length_ang": 3.11, "bond_order": 0.06, "charge": -0.89, "hydrogen_bonds_accepted": 1}, {"atoms": "Sn6–O7", "group": "OH", "length_ang": 1.98, "bond_order": 0.7, "charge": -0.92, "hydrogen_bonds_accepted": 0, "angle_from_the_leaving_atom": 64}, {"atoms": "Sn6–O8", "group": "OH", "length_ang": 1.973, "bond_order": 0.73, "charge": -0.93, "hydrogen_bonds_accepted": 0, "angle_from_the_leaving_atom": 80}, {"atoms": "Sn6–O9", "group": "OH", "length_ang": 1.983, "bond_order": 0.7, "charge": -0.92, "hydrogen_bonds_accepted": 0, "angle_from_the_leaving_atom": 162}, {"atoms": "Sn6–O10", "group": "OH", "length_ang": 2.003, "bond_order": 0.64, "charge": -0.89, "hydrogen_bonds_accepted": 1, "angle_from_the_leaving_atom": 81}]}, {"point": "the products' complex", "molecules": "2 SnH₄O₄", "free_energy_at_25_C_kJ_per_mol": {"ωB97M-V": 18.8, "PBE0-D3(BJ)": 14.2, "r²SCAN-D4": 13.9, "LC-ωPBE-D3(BJ)": 20.2, "ωB97M-V in C-PCM": 27.6}, "energy_without_thermal_terms_by_ωB97M-V_kJ_per_mol": -23.8, "centre": "Sn6", "centre's_charge": 2.02, "centre's_neighbours": [{"atoms": "Sn6–O5", "group": "OH(Sn), which leaves", "length_ang": 3.878, "bond_order": 0, "charge": -0.89, "hydrogen_bonds_accepted": 1}, {"atoms": "Sn6–O7", "group": "OH", "length_ang": 1.973, "bond_order": 0.74, "charge": -0.91, "hydrogen_bonds_accepted": 0}, {"atoms": "Sn6–O8", "group": "OH", "length_ang": 2.004, "bond_order": 0.64, "charge": -0.89, "hydrogen_bonds_accepted": 1}, {"atoms": "Sn6–O9", "group": "OH", "length_ang": 1.975, "bond_order": 0.72, "charge": -0.94, "hydrogen_bonds_accepted": 0}, {"atoms": "Sn6–O10", "group": "OH", "length_ang": 1.975, "bond_order": 0.72, "charge": -0.94, "hydrogen_bonds_accepted": 0}]}], "barrier": {"at_25_C_kJ_per_mol": {"ωB97M-V": 36.4, "PBE0-D3(BJ)": 32.7, "r²SCAN-D4": 37.2, "LC-ωPBE-D3(BJ)": 37.2, "ωB97M-V in C-PCM": 45.9}, "range_over_the_methods_kJ_per_mol": 13.2, "that_range_as_percent_of_ωB97M-V's_barrier": 36, "by_ωB97M-V_it_runs": "from the reactants' complex to saddle 1", "its_parts_by_ωB97M-V_kJ_per_mol": {"energy_in_a_vacuum": 24.2, "the_continuum": 6.0, "zero_point_energy": 1.0, "thermal_enthalpy": -3.8, "minus_T_times_entropy": 9.0}, "the_same_rise_by_the_structures'_B3LYP-D4_kJ_per_mol": 33.6}, "rates": [{"celsius": 25, "barrier_by_ωB97M-V_kJ_per_mol": 36.4, "log10_of_the_rate_per_second_in_pure_water": {"ωB97M-V": 6.4, "PBE0-D3(BJ)": 7.1, "r²SCAN-D4": 6.3, "LC-ωPBE-D3(BJ)": 6.3, "ωB97M-V in C-PCM": 4.8}}, {"celsius": 80, "barrier_by_ωB97M-V_kJ_per_mol": 37.8, "log10_of_the_rate_per_second_in_pure_water": {"ωB97M-V": 7.3, "PBE0-D3(BJ)": 7.8, "r²SCAN-D4": 7.1, "LC-ωPBE-D3(BJ)": 7.1, "ωB97M-V in C-PCM": 5.9}}, {"celsius": 160, "barrier_by_ωB97M-V_kJ_per_mol": 40.0, "log10_of_the_rate_per_second_in_pure_water": {"ωB97M-V": 8.1, "PBE0-D3(BJ)": 8.4, "r²SCAN-D4": 8.0, "LC-ωPBE-D3(BJ)": 7.9, "ωB97M-V in C-PCM": 7.1}}], "net_reaction": {"about": "That bond's reaction with the neutral reagent, between separate molecules in the continuum with no explicit water, each at 1 mol/L but for water, which is pure. Against eight measured equilibria, ωB97M-V's net reactions are 28 kJ/mol (109%) too favourable for the four in which HF replaces a borate's OH, and 6 (47%) off on average for the rest.", "smiles": "O + [OH][Sn]([OH])([OH])[O][Sn]([OH])([OH])[OH] >> [OH][Sn]([OH])([OH])[OH] + [OH][Sn]([OH])([OH])[OH]", "free_energy_at_25_C_kJ_per_mol": {"ωB97M-V": -12.3, "PBE0-D3(BJ)": -11.3, "r²SCAN-D4": -11.2, "LC-ωPBE-D3(BJ)": -11.4, "CCSD(T)": -8.0, "ωB97M-V in C-PCM": -9.2}, "energy_without_thermal_terms_by_ωB97M-V_kJ_per_mol": 21.3}, "starts_in_the_search": 12134, "series": ["M(OH)₃–OM(OH)₃, in which what changes is the element M", "Sn(OH)₃ bound to a metal through O, in which what changes is the group that leaves", "Sn(OH)₃–OSn(OH)₃ with each etchant"], "structures_ang": {"the separate cluster": ["O -0.421 2.334 -2.634", "Sn 0.180 0.632 -1.827", "O -1.184 -0.805 -1.900", "O 1.748 0.266 -2.974", "O 0.705 0.895 0.064", "Sn 0.072 -0.106 1.635", "O -0.636 1.274 2.857", "O -1.339 -1.302 0.886", "O 1.493 -1.067 2.622", "H -1.204 2.687 -2.177", "H -1.347 -1.128 -0.982", "H 2.152 -0.593 -2.761", "H -0.697 0.946 3.771", "H -1.331 -2.187 1.290", "H 1.810 -1.846 2.132"], "the reactants' complex": ["O -2.184 0.695 -0.591", "Sn -1.583 0.184 1.252", "O -2.359 -1.519 1.887", "O -2.268 1.419 2.632", "O 0.368 0.251 1.101", "Sn 1.590 -0.236 -0.402", "O 1.132 -1.948 -1.321", "O 0.120 0.702 -1.880", "O 2.734 1.196 -1.188", "O 3.085 -0.991 0.729", "H -2.969 0.209 -0.897", "H -2.044 -2.277 1.365", "H -1.994 2.338 2.467", "H 0.448 -1.813 -1.997", "H -0.822 0.729 -1.536", "H 3.622 1.159 -0.798", "H 2.769 -1.716 1.292", "H 0.355 1.615 -2.115"], "saddle 1": ["O 0.309 -1.805 -1.537", "Sn -0.336 -2.024 0.339", "O -1.067 -3.799 0.786", "O 1.045 -1.617 1.680", "O -1.567 -0.458 0.426", "Sn 0.246 1.983 -0.231", "O -1.529 2.419 0.530", "O 0.386 0.987 -1.927", "O 0.855 3.835 -0.599", "O 1.446 1.067 1.085", "H 1.108 -2.325 -1.729", "H -1.634 -4.141 0.073", "H 1.276 -0.660 1.562", "H -1.947 1.575 0.783", "H 0.400 0.006 -1.809", "H 1.708 3.856 -1.063", "H -2.251 -0.495 -0.265", "H 1.552 1.595 1.895"], "the products' complex": ["O 1.735 1.535 -3.273", "Sn 0.897 0.849 -1.622", "O -0.044 2.206 -0.507", "O -0.490 -0.391 -2.255", "O 2.164 0.030 -0.315", "Sn -1.044 -0.857 1.675", "O -1.826 -1.712 3.272", "O -1.723 -1.584 -0.064", "O -1.502 1.063 1.587", "O 0.892 -1.210 1.845", "H 2.541 2.046 -3.086", "H 0.566 2.876 -0.151", "H -0.941 -0.837 -1.493", "H -2.793 -1.613 3.302", "H -1.620 -2.550 -0.121", "H -0.996 1.501 0.857", "H 2.809 -0.561 -0.740", "H 1.375 -0.792 1.088"]}, "run_times": ["search by a learned potential (OrbMol-v2) plus a model of solvation, 4 runs (15 to 18 atoms): 139 to 747 s each on 16 vCPUs (AMD EPYC).", "convergence of saddles, with the descents to their ends, by B3LYP-D4 in C-PCM water, in PySCF (18 atoms): 529 s on 8 vCPUs (AMD EPYC).", "relaxation of the lowest candidates by B3LYP-D4 in C-PCM water, in PySCF, 3 runs (15 to 18 atoms): 288 to 399 s each on 8 vCPUs (AMD EPYC).", "vibrations by B3LYP-D4 in C-PCM water, in PySCF, 4 runs (15 to 18 atoms): 254 to 433 s each on 16 vCPUs (AMD EPYC, Intel Xeon).", "def2-TZVPD single points in PySCF, in four functionals in SMD water, and in ωB97M-V also in C-PCM and a vacuum, 6 runs (3 to 18 atoms): 18 to 520 s each on 4 vCPUs (AMD EPYC, Intel Xeon).", "search by a learned potential (OrbMol-v2) plus a model of solvation, 2 runs (3 to 9 atoms): 10 to 143 s each on 4 vCPUs (AMD EPYC).", "relaxation of the lowest candidates by B3LYP-D4 in C-PCM water, in PySCF, 2 runs (3 to 9 atoms): 17 to 108 s each on 4 vCPUs (AMD EPYC).", "vibrations by B3LYP-D4 in C-PCM water, in PySCF, 2 runs (3 to 9 atoms): 7 to 149 s each on 4 vCPUs (AMD EPYC, Intel Xeon)."]}